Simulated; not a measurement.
{"formula": "ThNF", "space_group": "R-3m", "property": "point defect", "of": {"defect": "C on N's site"}, "method": {"name": "DD-RSH-CAM supercell at one k-point, with the atoms held where r²SCAN left them after a search in PBEsol, and corrected for its size", "program": "VASP 6.6.1, with our DFT code for the band gap and the permittivities, and pydefect 0.10.1 for the correction", "known_error": "Four deep acceptors' levels were 0.4 to 1.2 eV deeper than measured."}, "notes": ["Charges from +1 to −1 were calculated, in a supercell of 66 atoms whose images lie 10.6 Å apart. There, at one mean-value k-point, away from Γ, VASP relaxed nine defect structures with PBEsol, and then, with r²SCAN, the best at each charge that the defect held. A relaxation stops, often at its first step in the second functional, once it is predicted to gain under 4 meV more in the first or 8 meV in the second, and that gain is counted. One that runs out of steps may have up to 50 meV left. The size correction (after Kumagai and Oba) uses a static permittivity of 16 to 20 by axis.", "Each charge's spin was chosen at a k-point that splits degenerate levels, and in PBEsol unless another came close there, so a higher one may be the true one. Only the nearest neighbours are listed, so longer bonds may be left out.", "The remaining notes are on the crystal's structure and ground state.", "The gap in r²SCAN is typically 20 to 30% too narrow, by our tests."], "caution": "Some of these results are doubtful; see the notes after them.", "values": {"host_band_gap_eV": 3.93, "stable_charges": [1, 0, -1], "transition_levels": [{"charges": "+1/0", "above_valence_band_eV": 0.78, "below_conduction_band_eV": 3.15}, {"charges": "0/-1", "above_valence_band_eV": 1.19, "below_conduction_band_eV": 2.75}]}, "structure": {"cell": {"a": 4.008, "c": 20.323}, "sites": [["Th", "6c", 0, 0, 0.2387], ["N", "6c", 0, 0, 0.1223], ["F", "6c", 0, 0, 0.3681]], "relaxed_in": "r²SCAN", "starting_structure": "a calculated one from the Materials Project"}, "ground_state": {"method": "r²SCAN", "program": "our DFT code", "energy_above_hull_meV_per_atom": 0, "magnetic_order": "none"}, "notes_on_the_results": {"notes": ["VASP then ran DD-RSH-CAM on four of the defect's structures and on the perfect cell, with the atoms held. Those are the states that were stable in r²SCAN or might become so, and the hybrid hasn't tested any other charge. The valence-band top is the perfect cell's highest level, moved by r²SCAN's step from its k-point to the true top, and the gap of 3.9 eV is DD-RSH-CAM's by our DFT code. These values leave out spin–orbit coupling, which narrows the ground state's gap by 0.02 eV. DD-RSH-CAM's share of exact exchange falls from 100% at short range to 20% at long range, which is the inverse of the crystal's electronic permittivity, and is half way between at 0.3 Å. Where a band edge is made of f levels, DD-RSH-CAM's gap can be far too wide. In our tests of CeO₂ and ThO₂, whose f shells are empty, it is 5.0 and 7.3 eV, where HSE06 gives 3.6 and 6.1.", "As the Fermi level rises through the gap, the defect's charge goes from +1 to 0, then −1. (+1/0) lies 0.78 eV above the valence-band top and 3.15 eV below the conduction-band bottom. (0/−1) lies 1.19 eV above the valence-band top and 2.75 eV below the conduction-band bottom.", "Counting from the valence-band top, the study from r²SCAN's energies, in HSE06's gap of 3.3 eV, has (+1/0) at 0.52 eV; (0/−1) at 0.87 eV. That puts (+1/0) 2.77 eV and (0/−1) 2.41 eV below HSE06's conduction-band bottom.", "At a charge of −1, it has 4 Th at 2.37 Å, where N had 4 Th at 2.38 Å. At a charge of 0, with one unpaired electron and 47% of the atoms' spin on one C, it has 4 Th at 2.36 to 2.44 Å, where N had 4 Th at 2.38 Å. At a charge of +1, with two unpaired electrons and 47% of the atoms' spin on one C, it has 4 Th at 2.45 to 2.49 Å, 3 N at 2.89 to 2.93 Å and 3 F at 2.94 Å, where N had 4 Th at 2.38 Å, 3 F at 2.92 Å and 3 N at 2.93 Å.", "At a charge of +1, DD-RSH-CAM leaves a force of 0.7 eV/Å, net of any in the perfect cell, on an atom, so that state might gain up to some tenths of an eV by relaxing.", "Much of the conduction-band bottom lies on Th, whose 5f levels r²SCAN misplaces, so the defect's levels are less sure than usual."]}, "run_times": {"this_property": ["Our DFT code, r²SCAN DFPT permittivity and Born charges with their ground state (6 atoms, 196 k-points, further k-points of its own for the field's response): 18 s on 4 vCPUs (AMD EPYC).", "Our DFT code, RPA@r²SCAN dielectric matrix at one q-point with its ground state (6 atoms, 4 k-points, 846 empty bands, 150 eV screening cutoff): 4 s on 4 vCPUs (AMD EPYC).", "Our DFT code, DD-RSH-CAM single point (6 atoms, 108 k-points): 15 s on 16 vCPUs (Intel Xeon).", "Our DFT code, DD-RSH-CAM's screened stand-in single point with band energies (6 atoms, 108 k-points, bands at 1 k-point): 18 s on 16 vCPUs (Intel Xeon).", "Our DFT code, r²SCAN single point (6 atoms, 108 k-points): 3 s on 4 vCPUs (AMD EPYC).", "Our DFT code, HSE06 single point with band energies (6 atoms, 108 k-points, bands at 1 k-point): 15 s on 16 vCPUs (Intel Xeon).", "Our DFT code, r²SCAN single point with band energies (6 atoms, 196 k-points, bands at 4 k-points): 8 s on 4 vCPUs (Intel Xeon).", "Our DFT code, r²SCAN DFPT Γ-point phonons, permittivity and Born charges with their ground state (6 atoms, 196 k-points, further k-points of its own for the field's response): 20 s on 16 vCPUs (Intel Xeon).", "pydefect, finite-size charge corrections, 16 runs: 2 to 5 s each on 4 vCPUs, summing to 42 s.", "Its runs, timed or not, include those on the perfect crystal, and the semilocal search for the defect's structures."]}}